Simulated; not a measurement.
{"formula": "WMoS4", "space_group": "P-3m1", "property": "point defect", "of": {"defect": "N on S's site", "site": ["S", "2d", "1/3", "2/3", 0.9374]}, "method": {"name": "HSE06 supercell at one k-point, with the atoms held where r²SCAN+rVV10 left them after a search in PBEsol, and corrected for its size", "program": "VASP 6.6.1, with our DFT code for the band gap and the permittivities, and pydefect 0.10.1 for the correction", "known_error": "Only two deep acceptors' levels were checked, which were 0.06 and 0.13 eV deeper than measured."}, "notes": ["Charges from +1 to −1 were calculated, in a supercell of 108 atoms whose images lie 9.5 Å apart. There, at one mean-value k-point, away from Γ, VASP relaxed eight defect structures with PBEsol, and then, with r²SCAN+rVV10, the best at each charge that the defect held. A relaxation stops, often at its first step in the second functional, once it is predicted to gain under 4 meV more in the first or 8 meV in the second, and that gain is counted. One that runs out of steps may have up to 50 meV left. The size correction (after Kumagai and Oba) uses a static permittivity of 5.6 to 14.0 by axis. Of three sites it is on the one that is lowest at a charge of −1, by 0.05 and 0.06 eV in PBEsol. Its other charges were started only there, and on another site its levels may differ. Of the four sites that S has, only three were calculated.", "Only the nearest neighbours are listed, so longer bonds may be left out."], "caution": "Some of these results are doubtful; see the notes after them.", "values": {"host_band_gap_eV": 1.35, "stable_charges": [0, -1], "further_charges_may_be_stable": true, "transition_levels": [{"charges": "0/-1", "above_valence_band_eV": null, "below_conduction_band_eV": null}]}, "structure": {"cell": {"a": 3.172, "c": 24.925}, "sites": [["W", "2d", "1/3", "2/3", 0.1253], ["Mo", "2d", "1/3", "2/3", 0.6247], ["S", "2d", "1/3", "2/3", 0.3128], ["S", "2d", "1/3", "2/3", 0.4377], ["S", "2d", "1/3", "2/3", 0.8121], ["S", "2d", "1/3", "2/3", 0.9374]], "relaxed_in": "r²SCAN+rVV10", "starting_structure": "a calculated one from the Alexandria database"}, "ground_state": {"method": "r²SCAN+rVV10", "program": "our DFT code", "energy_above_hull_meV_per_atom": 0, "magnetic_order": "none"}, "notes_on_the_results": {"notes": ["VASP then ran HSE06 on three of the defect's structures and on the perfect cell, with the atoms held. Those are the states that were stable in r²SCAN or might become so, and the hybrid hasn't tested any other charge. The valence-band top is the perfect cell's highest level, moved by r²SCAN's step from its k-point to the true top, and the gap of 1.3 eV is HSE06's by our DFT code. These values leave out spin–orbit coupling, which narrows the ground state's gap by 0.02 eV.", "A carrier is widely spread in the hybrid. In so small a cell its exchange with itself and the size correction then make its level too deep, so that isn't settled. In our tests such acceptors came out 0.15 to 0.35 eV deeper than measured.", "A charge of +1 isn't counted, since its last carriers are probably the band's own, which only so small a cell holds near the defect.", "As the Fermi level rises through the gap, the defect's charge seems to go from +1 to 0, then −1. (+1/0) isn't settled, and came out 0.04 eV above the valence-band top and 1.31 eV below the conduction-band bottom. (0/−1) isn't settled, and came out 0.59 eV above the valence-band top and 0.76 eV below the conduction-band bottom.", "Counting from the valence-band top, the study from r²SCAN+rVV10's energies, in the same gap, has (0/−1) at 0.47 eV.", "At a charge of −1, it has 3 W at 2.03 Å, where S had 3 W at 2.41 Å, and lies 0.5 Å off the site. At a charge of 0, with one unpaired electron and 61% of the atoms' spin on one N and three W, it has 3 W at 2.02 Å, where S had 3 W at 2.41 Å, and lies 0.5 Å off the site. At a charge of +1, it has 3 W at 2.01 Å, where S had 3 W at 2.41 Å, and lies 0.5 Å off the site.", "At a charge of +1 a carrier has a wide orbital, which in so small a cell gains up to 0.07 eV too much by exchange with itself, so it may be bound that much less.", "Not every starting structure settled in the search for a distortion that traps a hole at a charge of −1, so a lower state at a charge of 0 may have been missed.", "The remaining notes are on the crystal's structure and ground state.", "The crystal's relaxation moved far from the starting structure.", "At its size, the gap in r²SCAN+rVV10 is typically 20 to 40% too narrow, by our tests, and can be under half the real one."]}, "run_times": {"this_property": ["Our DFT code, r²SCAN single point, 2 runs (12 atoms): 4 s (49 k-points) and 21 s (225 k-points) on 4 vCPUs.", "Our DFT code, r²SCAN single point with band energies (12 atoms, 144 k-points, bands at 122 k-points): 8 s on 16 vCPUs (AMD EPYC).", "Our DFT code, r²SCAN single point with band energies, 3 runs (12 atoms, 144 k-points): from 6 s (bands at 21 k-points) to 20 s (bands at 17 k-points) on 4 vCPUs, summing to 34 s.", "Our DFT code, HSE06 single point with band energies (12 atoms, 144 k-points, bands at 1 k-point): 1.9 min on 16 vCPUs (AMD EPYC).", "Our DFT code, HSE06 single point (12 atoms, 144 k-points): 61 s on 16 vCPUs (AMD EPYC).", "Our DFT code, r²SCAN DFPT Γ-point phonons, permittivity and Born charges with their ground state (12 atoms, 144 k-points, further k-points of its own for the field's response): 44 s on 16 vCPUs (AMD EPYC).", "pydefect, finite-size charge corrections, 20 runs: 2 to 6 s each on 4 vCPUs, summing to 71 s.", "Its runs, timed or not, include those on the perfect crystal, and the semilocal search for the defect's structures."]}}